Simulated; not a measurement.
{"formula": "NaNpTiO6", "space_group": "P-31c", "property": "Bader charges", "method": {"name": "r²SCAN, with Bader's analysis of the density", "program": "our DFT code", "known_error": "In our tests on over 100 crystals, our DFT code's and VASP's mean charges of an element differed by 0.01 e in the median, and by about 0.3 e at most, in perchlorates, where our DFT code's match a calculation with all the electrons."}, "notes": ["A Bader charge is not an oxidation state: in a salt it's usually smaller, and in an alloy it also counts how the atoms share the space.", "Our own script averages the atoms' charges, and gives any maximum of the density on a bond between two like atoms of a non-metal or metalloid to those atoms.", "The values leave out spin–orbit coupling.", "The remaining notes are on the crystal's structure and ground state.", "Where empty 5f levels set the gap, that in r²SCAN can be far narrower than a hybrid functional's, and we haven't tested it against measurement.", "With spin–orbit coupling a gap in r²SCAN is usually too narrow, so it needn't be nearer the real one than the gap without."], "structure": {"cell": {"a": 5.359, "c": 9.863}, "sites": [["Na", "2b", 0, 0, 0], ["Np", "2c", "1/3", "2/3", 0.25], ["Ti", "2d", "2/3", "1/3", 0.25], ["O", "12i", 0.0062, 0.3768, 0.6443]], "relaxed_in": "r²SCAN", "starting_structure": "a calculated one from the Alexandria database"}, "values": {"mean_charges_e": {"Na": 0.91, "Np": 2.91, "Ti": 2.3, "O": -1.02}, "mean_basin_volumes_Å3": {"Na": 8.9, "Np": 13.5, "Ti": 7.0, "O": 15.6}}, "ground_state": {"method": "r²SCAN", "program": "our DFT code", "energy_above_hull_meV_per_atom": 99, "magnetic_order": "none"}, "run_times": {"this_property": ["Our DFT code, r²SCAN single point with Bader charges (18 atoms, 196 k-points): 34 s on 4 vCPUs (Intel Xeon)."]}}